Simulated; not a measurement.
{"formula": "Ba2Au6SnSb", "space_group": "C2/m", "property": "relaxed structure and formation energy", "method": {"name": "r²SCAN", "program": "dft", "known_error": "On alloys and other crystals with few anions or none in our tests, it missed measured formation enthalpies by 0.05 eV per atom and volumes by 1.5% on average. Its competing phases and elements may have used any of our builds. Put on one zero, their energies agreed within 0.13 meV per atom in nine of ten, but about one magnetic run in fifty ended in another state."}, "notes": ["A learned potential took the relaxation's first steps, and DFT finished it. No distortion of lower symmetry was looked for, except any that an order of spins or orbitals brings, so the crystal may be unstable against one.", "The values with spin–orbit coupling rest on a further run, with no atom moved. All the others leave it out.", "The hull is built from a list of measured and predicted phases of these elements, in the same method. Most of those were relaxed by a learned potential and then loosely by DFT, which in a few left the potential's cell as it was.", "In our tests the cohesive energies of 22 transition metals missed by 0.4 eV per atom on average, and a compound carries its elements' errors in proportion.", "The states at the Fermi level are averaged over about 0.1 eV.", "A label such as Au1 counts that element's sites, in the structure's order.", "The formation energy is relative to bcc Ba, fcc Au, grey Sn and rhombohedral Sb.", "Our list of phases has no other structure of this formula, so none was compared.", "r²SCAN puts grey tin, the reference for Sn, about 0.1 eV per atom too far below white tin, the metal (against the real difference in Mehl et al., arXiv:2010.07168). So a metal's formation energy can be about 0.1 eV too high for each Sn atom, as our fit to measured intermetallics also finds, with a wide scatter. That changes its energy above the hull only where elemental Sn is a competing phase."], "values": {"formation_energy_eV_per_atom": -0.523, "energy_above_hull_meV_per_atom": 115, "cohesive_energy_eV_per_atom": 3.56, "band_gap_eV": 0.0, "states_at_fermi_level_per_eV_per_atom": 0.36, "unenhanced_sommerfeld_coefficient_mJ_per_K2_per_mol_of_atoms": 0.86, "density_g_per_cm3": 10.53, "volume_Å3_per_atom": 26.76, "magnetic_order": "none", "formation_energy_with_spin_orbit_eV_per_atom": -0.514, "band_gap_with_spin_orbit_eV": 0.0, "states_at_fermi_level_with_spin_orbit_per_eV_per_atom": 0.38, "dimensions_of_bonding": 3, "is_polar": false, "nearest_neighbours_Å": {"Au–Sn": 2.73, "Au–Sb": 2.81, "Ba–Au": 3.38}, "neighbours": {"Ba": "11 Au at 3.38 to 3.92 Å, 2 Sb at 3.76 Å and 2 Sn at 3.83 Å", "Au1": "1 Sn at 2.85 Å, 1 Sb at 2.88 Å, 6 Au (2 at 2.95, 2 at 2.97 and 2 at 3.39 Å) and 3 Ba (2 at 3.38 and 1 at 3.64 Å)", "Au2": "1 Sn at 2.73 Å, 1 Sb at 2.81 Å, 4 Au at 2.83 to 2.97 Å and 4 Ba at 3.52 to 3.92 Å", "Sn": "6 Au (4 at 2.73 and 2 at 2.85 Å) and 4 Ba at 3.83 Å", "Sb": "6 Au (4 at 2.81 and 2 at 2.88 Å) and 4 Ba at 3.76 Å"}, "lowest_mixture_of_other_formulas": [{"formula": "BaAu5Sn2", "space_group": "Pnma", "share_of_atoms": 0.4, "formation_energy_eV_per_atom": -0.424, "structure_is_by_analogy": true}, {"formula": "BaAu5", "space_group": "P6/mmm", "share_of_atoms": 0.3, "formation_energy_eV_per_atom": -0.486, "structure_is_from": "the Materials Project"}, {"formula": "BaAuSb", "space_group": "P6_3/mmc", "share_of_atoms": 0.3, "formation_energy_eV_per_atom": -1.077, "structure_is_from": "the Materials Project"}], "energy_above_that_mixture_meV_per_atom": 115}, "structure": {"cell": {"a": 13.634, "b": 5.712, "c": 9.476, "beta": 133.52}, "sites": [["Ba", "4i", 0.2449, 0, 0.708], ["Au", "4i", 0.2495, 0, 0.0963], ["Au", "8j", 0.0047, 0.2521, 0.7604], ["Sn", "2a", 0, 0, 0], ["Sb", "2d", 0, 0.5, 0.5]], "relaxed_in": "r²SCAN", "before_relaxation": {"source": "a calculated one from the Alexandria database", "space_group": "C2/m", "cell": {"a": 13.736, "b": 5.8, "c": 9.546, "beta": 133.54}, "sites": [["Ba", "4i", 0.2453, 0, 0.7107], ["Au", "4i", 0.249, 0, 0.0942], ["Au", "8j", 0.0032, 0.2521, 0.7579], ["Sn", "2a", 0, 0, 0], ["Sb", "2d", 0, 0.5, 0.5]]}}, "notes_on_the_results": {"notes": ["No lower state came from starting with parallel spins."]}, "run_times": {"relaxation_and_ground_state": ["The learned potential PET-MAD, first guess at the structure, which DFT may not use (10 atoms): 10 s on 4 vCPUs (Intel Xeon).", "r²SCAN single point, 2 runs (10 atoms): 21 s (32 k-points, spin-polarised) and 30 s (144 k-points, light settings) on 4 vCPUs (Intel Xeon).", "r²SCAN single point, 3 runs (10 atoms): from 9 s (360 k-points) to 14 s (144 k-points, spin-polarised, light settings) on 16 vCPUs, summing to 37 s.", "r²SCAN relaxation (10 atoms, 160 k-points, 5 steps): 45 s on 16 vCPUs (Intel Xeon).", "r²SCAN single point with band energies (10 atoms, 180 k-points, bands at 216 k-points): 30 s on 16 vCPUs (Intel Xeon).", "r²SCAN single point with density of states (10 atoms, 75 k-points, 600-point k-mesh for the density of states): 25 s on 16 vCPUs (Intel Xeon).", "r²SCAN+SOC single point with density of states (10 atoms, 75 k-points, 600-point k-mesh for the density of states): 2.3 min on 16 vCPUs (Intel Xeon).", "Together these used 78 vCPU-minutes."]}}